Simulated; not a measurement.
{"formula": "Hf2GaC", "space_group": "P6_3/mmc", "property": "pair of antisites", "of": {"defect": "Ga and Hf on each other's sites", "charge": 0}, "method": {"name": "r²SCAN supercell, relaxed in a fixed cell", "program": "dft", "known_error": "It wasn't checked against measurement; in our tests larger cells changed it by up to 0.52 eV, and may change it by more where the two atoms aren't neighbours or leave their sites."}, "notes": ["Two nearby atoms of unlike elements, from among Ga and Hf, were exchanged in a supercell of 72 atoms that repeats every 9.8 Å, and all atoms were relaxed in the fixed cell.", "The values leave out spin–orbit coupling."], "structure": {"cell": {"a": 3.279, "c": 13.929}, "sites": [["Hf", "4f", "1/3", "2/3", 0.5894], ["Ga", "2c", "1/3", "2/3", 0.25], ["C", "2a", 0, 0, 0]], "relaxed_in": "r²SCAN", "starting_structure": "a calculated one, made by putting other elements into a structure from the Materials Project or the Crystallography Open Database and relaxing it with the learned potential PET-OMat"}, "values": {"energy_to_exchange_two_nearby_atoms_eV": 5.14}, "ground_state": {"method": "r²SCAN", "program": "dft", "energy_above_hull_meV_per_atom": 20, "magnetic_order": "none"}, "notes_on_the_results": {"notes": ["The pair is Ga–Hf (2.93 Å), whose exchange takes 5.14 eV.", "The mean distance to the atoms that were nearest to each site goes from 3.10 to 3.06 Å with Hf on Ga's site (5 Hf and 7 Ga, which end at 2.88 to 3.24 Å) and from 2.27 to 2.22 Å with Ga on Hf's site (3 C).", "The final run's finer k-points raised the swap's energy by 0.17 eV, which is included. One Ga lies 7.4 Å away, about as far as the supercell reaches, yet its bond to one Ga, which is 5.8 Å from the defect, goes from 3.28 to 3.15 Å. So the distortion may be that of the defect and its copies together, and a lone one's may differ. A learned potential (PET-OMat) gave DFT its first guess, and found no other low minimum by pushing the atoms around this pair, leaving aside any in which it goes back."]}, "run_times": {"this_property": ["The learned potential PET-OMat, relaxations of a supercell with an antisite pair (72 atoms, 1 defect position): 26 s on 16 vCPUs (Intel Xeon).", "r²SCAN relaxation in a fixed cell (72 atoms, 18 k-points, 5 steps): 2.8 min on 16 vCPUs (Intel Xeon Platinum 8375C).", "r²SCAN relaxation in a fixed cell (72 atoms, 18 k-points, 4 steps): 7 s on one H100 GPU.", "r²SCAN single point, 2 runs (8 atoms): 6 s (162 k-points) and 25 s (1,620 k-points) on 4 vCPUs.", "r²SCAN single point (72 atoms, 180 k-points): 14 s on one H100 GPU.", "Together these used 54 vCPU-minutes and 21 s of an H100.", "Its runs, timed or not, include those on the perfect crystal."]}}